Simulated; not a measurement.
{"formula": "AgNiRhF6", "space_group": "P4_2nm", "property": "band gap and magnetic moments under pressure", "method": {"name": "r²SCAN+U (U = 2.4 eV on Ni), from cells of slightly less and more volume with the shape and atoms relaxed, at 0 K", "program": "dft", "known_error": "In our tests of r²SCAN on nine mostly stiff crystals without moments, the gap's dE/d ln V was on average 1.0 eV from the measured one and its dE/dP 7 meV per GPa, though a soft crystal's error per GPa can be many times that, and those tests say nothing of a magnet's slopes."}, "notes": ["The remaining notes are on the crystal's structure and ground state.", "In our tests on five chlorides and bromides, the gap in r²SCAN with a U was up to 1.5 eV too narrow. We have tested no fluoride, whose gap may be several eV too narrow.", "r²SCAN+U can choose the wrong magnetic order, or give one to a crystal that really has none."], "caution": "Some of these results are doubtful; see the notes after them.", "structure": {"cell": {"a": 4.942, "c": 9.668}, "sites": [["Ag", "2a", 0, 0, 0], ["Ni", "2a", 0, 0, 0.3302], ["Rh", "2a", 0, 0, 0.6682], ["F", "4c", 0.1732, 0.1732, 0.504], ["F", "4c", 0.2117, 0.2117, 0.8113], ["F", "4c", 0.2143, 0.2143, 0.1843]], "relaxed_in": "r²SCAN+U (U = 2.4 eV on Ni)", "starting_structure": "a calculated one from the Alexandria database"}, "values": {"gap_slope_with_pressure_meV_per_GPa": null, "gap_slope_with_log_volume_eV": null, "least_direct_gap_slope_with_log_volume_eV": null, "log_moment_slope_with_log_volume": null, "hydrostatic_bulk_modulus_GPa": null}, "ground_state": {"method": "r²SCAN+U", "program": "dft", "energy_above_hull_meV_per_atom": 82, "band_gap_eV": 1.49, "magnetic_order": "antiferromagnetic"}, "notes_on_the_results": {"notes": ["Under pressure the cell has a strain that costs next to nothing, so no slope is given.", "Its elastic constants didn't settle whether the structure is mechanically stable, and these results are for it with its symmetry kept."]}, "run_times": {"this_property": ["r²SCAN+U relaxation in a fixed cell, 5 runs (36 atoms, 90 k-points, spin-polarised): from 4.8 min (6 steps) to 7.3 min (8 steps) on 16 vCPUs (AMD EPYC), summing to 30 min."]}}